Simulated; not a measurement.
{"property": "adsorption energy beyond DFT", "adsorbate": "OH", "adsorbate_name": "hydroxyl radical", "adsorbate_formula": "HO", "surface": "bare Ta(110)", "series": ["Adsorption of OHx on bare Ta(110), changing the number of H", "Adsorption of OH on the close-packed faces of bare metals, changing the metal"], "definition": "The energy of the slab with one adsorbate, less those of the relaxed clean slab and the free adsorbate, so that a negative one means binding. It has no zero-point, thermal or spin–orbit term.", "slab": "The slab was cut from the bulk crystal, with 4 atomic layers. The lowest 2 are held at the bulk's places. Its cell has 64 Ta, and one adsorbate on one side, which is 0.81 per nm².", "structures": "A value beyond DFT is from single points on r²SCAN+rVV10's lattice and structures, and not at its own minimum. The structure with the adsorbate is the lowest found in which it stays whole, from poses that learned potentials proposed. Its O is bonded to 3 Ta of the surface, in a hollow with no atom of the next layer beneath it.", "methods": {"RPA": "Exact exchange and the RPA's correlation on PBEsol's orbitals, with PAW, cutoffs of 570 eV for the orbitals and 200 eV for the response, and the DFT code's own corrections for that cutoff and for the mesh. It takes the whole slab, without spin, in a cell 22 Å high, with a shifted 2×2 mesh, and the free adsorbate in a box, spin-polarised, with 1 unpaired electron. The slab has Fermi–Dirac smearing of 0.1 eV.", "the functionals": "Plane-wave PAW DFT, with a dipole correction and Gaussian smearing of 0.2 eV, extrapolated to none. r²SCAN+rVV10 relaxed the slabs at a cutoff of 570 eV with a shifted 3×3 mesh. rev-vdW-DF2, vdW-DF2 and RPBE each relaxed the lowest structure and its references again, with no search of its own (so a looser form may be lower in it) and with the slab scaled to its own lattice, at 510 eV (570 for vdW-DF2). The free adsorbate is in a box, at Γ with 0.01 eV of smearing. The DFT code's cutoffs are the middle of a smooth edge, and its single points have its search for lower electronic states. The slab's runs have no spin, and that with the adsorbate was tested for a magnetic state."}, "known_errors": {"beyond DFT": "This sort of face and adsorbate is unchecked against measurements. Against 14 measured energies of H, O, I, CH₃, CO and NO on late transition metals, RPA erred by 0.12 eV (6%) on average, which met our marks; r²SCAN+rVV10 erred by 0.54 eV (27%) in the same cases. In tests of convergence alone, a finer mesh or a higher response cutoff moved the RPA by 0.01 eV (1%) on average.", "the functionals": "Against 21 measured energies of atoms, CH₃, CO and NO on late transition metals, most at a higher coverage than ours, r²SCAN+rVV10 failed our check. It missed them by 0.55 eV on average (23% of their mean), always binding too strongly, and changes between like cases by 0.14 eV (38%). The other methods' errors in the energies were 20% in rev-vdW-DF2, 8% in vdW-DF2 and 8% in RPBE. For CO and NO alone r²SCAN+rVV10's error was 51%, and it put CO on another site on 4 of 5 metals where it is measured on top. Against the RPA on its own structures, on Cu, Ru, Mo and TiN, r²SCAN+rVV10 bound molecules more strongly by 0.42 eV on average (44%, in 38 cases), and atoms and radicals by 0.45 eV (12%, in 17). rev-vdW-DF2 did so by 21% and 13%. In 70 random cases, two searches that were at least as thorough as this one differed by over 0.05 eV in five (by up to 1.2 eV, or about 50%), and in a sixth only one of them found a minimum with the molecule whole. So a lower structure is missed in a few per cent or more. In 25 cases, 1.3 to 2 times the area moved the energy by 0.02 eV on average (1%), and 0.19 at most. On ten metallic faces two more held layers moved CO's and O's energies by 0.06 eV on average (2%), and by 0.13 at most."}, "notes": ["In r²SCAN+rVV10 the search also met a lower product of a reaction, so the whole adsorbate is at best metastable."], "adsorption_energy_eV": {"RPA": -4.79, "r²SCAN+rVV10": -5.3, "rev-vdW-DF2": -5.14, "vdW-DF2": -4.72, "RPBE": -4.53}, "agreement": "All the methods agree on the sign.", "structure": {"about": "In Å, from the slab's nearest atom, with z along the outward normal.", "cell_ang": [[11.41, 0.0, 0.0], [-3.803, 10.757, 0.0], [0.0, 0.0, 24.0]], "adsorbate": ["O 1.42 1.06 1.29", "H 1.45 1.04 2.26"], "nearest_atoms_of_the_slab": ["Ta 0.00 0.00 0.00", "Ta 1.95 2.75 0.00", "Ta 2.93 -0.01 -0.04", "Ta -1.00 2.77 -0.08", "Ta 0.97 1.38 -2.26", "Ta 0.98 -2.66 -0.07", "Ta 4.78 2.71 -0.07", "Ta 1.92 -1.31 -2.29", "Ta 3.82 1.38 -2.29", "Ta -2.83 0.05 -0.04"]}, "run_times": ["the RPA on PBEsol's orbitals, in the DFT code, 2 runs (64 to 66 atoms): 235 to 249 s each on one H200.", "the RPA on PBEsol's orbitals, for the free adsorbate, in the DFT code (2 atoms): 11 s on one H200."]}